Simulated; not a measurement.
{"material": "amorphous Sn₇₀In₂₀Zn₁₀ oxide", "nominal_atomic_percent": {"In": 7.14, "O": 64.29, "Sn": 25.0, "Zn": 3.57}, "how_its_cells_were_made": "The learned potential PET-MAD-S 1.6 cooled 6 melts of about 100 atoms (starting temperature 3300 to 3700 K) at 73 to 220 K/ps, with its pressure corrected to DFT's, to 45% of their starting temperature, and then to 300 K in a few ps. VASP, in r²SCAN+rVV10 without spin, then relaxed each glass's atoms and volume at 0 K. Springs kept the hot anions from pairing. So fast a quench leaves more disorder than a real glass has, and the composition may really crystallise or unmix.", "cells": 6, "density": {"method": "The volume that VASP's r²SCAN+rVV10 gave after the learned potential's quench.", "known_error": "It was 4% from the measured density (root mean square) in 45 oxide glasses and dense films.", "g_per_cm3": 6.54}, "thermal_conductivity": {"method": "Calculated by the harmonic theory of Allen and Feldman, in r²SCAN+rVV10 without spin, by our plane-wave PAW DFT code. That relaxed each cell's atoms again at its volume, to 0.003 eV/Å, and found its force constants by perturbation theory, at 500 eV and Γ. They were interpolated to 4×4×4 wavevectors, with the long-ranged forces of the Born charges. A mode's diffusivity sums its couplings to the others by the heat flux, and we gave that sum's delta function a Gaussian's standard deviation of 1 to 1.1 meV, which is four spacings of the lower half of the modes. The modes have Bose–Einstein statistics, and the structure is frozen at every temperature. Anharmonicity, the long free paths of sound waves, any electrons' heat and a film's interfaces are left out.", "known_error": "It usually reads low, and it failed its check on films. For about 55 bulk oxide glasses at room temperature, it gave a median 0.8 of the measured value, and 0.65 to 1.1 for eight in ten. About a quarter of those were measured as diffusivities, which we multiplied by our own heat capacities. For 19 oxide and nitride films the median was 0.8 too, but that range was 0.5 to 1.6, and it predicted the changes between one laboratory's films no better than assuming none. In–Zn and In–Ga–Zn oxides read 0.45 to 0.75, and no oxide of Hf or Zr could be checked. Other temperatures are nearly unchecked, and the cold values can be much lower still, as Si₃N₄'s was at 100 K.", "numerical_tests": "In tests on three to fourteen oxide cells each, other k-points, a higher cutoff or HSE06 moved the value at 300 K by under 2%. Twice the atoms moved Al₂O₃'s by 2%, and SiO₂'s by −1 ± 8%. VASP's force constants, with our own sum, agreed within 3% in two cells.", "at_300_k_w_per_m_k": 0.783, "its_standard_error_over_the_cells": 0.009, "by_cell_at_300_k_w_per_m_k": {"1": 0.785, "2": 0.755, "3": 0.763, "4": 0.82, "5": 0.795, "6": 0.782}, "thermal_diffusivity_at_300_k_mm2_per_s": 0.317, "by_temperature_w_per_m_k": {"100 K": 0.427, "150 K": 0.568, "200 K": 0.666, "250 K": 0.735, "300 K": 0.783, "400 K": 0.843, "500 K": 0.875, "600 K": 0.894}}, "minimum_thermal_conductivity": {"method": "Cahill and Pohl's formula, for comparison, with the speeds of sound from Voigt's averages of VASP's r²SCAN+rVV10 elastic constants. For those a learned potential proposed how the ions follow a strain.", "known_error": "For about 75 oxides and nitrides, the value at 300 K was a median 1.0 times the measured one, and 0.7 to 1.6 for eight in ten. Such cells' Young's moduli average about a fifth under the measured ones, so the speeds are probably a tenth low.", "longitudinal_and_transverse_speeds_km_per_s": [5.01, 2.6], "at_300_k_w_per_m_k": 0.93, "at_high_temperature_w_per_m_k": 1.0}, "thermodynamics": {"method": "Our harmonic sums over the same r²SCAN+rVV10 modes of our DFT code, at constant volume.", "known_error": "They weren't checked against measurements. They leave out anharmonicity, expansion, the glass transition and the configurational entropy.", "heat_capacity_j_per_g_k": {"100 K": 0.162, "150 K": 0.239, "200 K": 0.299, "250 K": 0.344, "300 K": 0.377, "400 K": 0.419, "500 K": 0.443, "600 K": 0.457}, "vibrational_entropy_at_300_k_j_per_k_and_mole_of_atoms": 20.5, "zero_point_energy_mev_per_atom": 66.4}, "vibrations": {"method": "Our sums over the same harmonic r²SCAN+rVV10 modes and Allen–Feldman diffusivities of our DFT code, with the cells pooled. A participation ratio is 1 where all atoms share a mode's energy equally.", "known_error": "They weren't checked against measurements. In four cells of various glasses, VASP's wavenumbers agreed within about 5 cm⁻¹ (root mean square). So small a cell describes the lowest band poorly, and overstates a localised mode's participation ratio.", "columns": ["per cent of the modes", "their mean diffusivity in mm²/s", "per cent of the conductivity at 300 K", "their mean participation ratio at Γ", "per cent of the infrared intensity at Γ, by the Born charges of every cell"], "by_wavenumber_per_cm": {"0 to 50": [1.7, 0.826, 5.8, 0.15, 0.3], "50 to 100": [8.1, 0.485, 16.0, 0.27, 1.1], "100 to 150": [10.5, 0.427, 18.0, 0.31, 2.1], "150 to 200": [9.7, 0.381, 14.5, 0.37, 4.2], "200 to 250": [9.4, 0.306, 10.8, 0.38, 6.9], "250 to 300": [7.6, 0.238, 6.5, 0.38, 7.9], "300 to 350": [6.5, 0.211, 4.6, 0.31, 8.8], "350 to 400": [5.4, 0.201, 3.5, 0.26, 8.8], "400 to 450": [5.7, 0.227, 3.8, 0.25, 12.5], "450 to 500": [6.2, 0.264, 4.5, 0.27, 12.4], "500 to 550": [6.3, 0.261, 4.1, 0.27, 11.5], "550 to 600": [5.9, 0.249, 3.3, 0.25, 7.8], "600 to 650": [5.5, 0.204, 2.3, 0.21, 6.6], "650 to 700": [5.0, 0.165, 1.5, 0.17, 4.2], "700 to 750": [3.8, 0.095, 0.6, 0.1, 2.8], "750 to 800": [2.4, 0.055, 0.2, 0.06, 1.6], "800 to 850": [0.3, 0.017, 0.0, 0.02, 0.3], "850 to 900": [0.1, 0.007, 0.0, 0.01, 0.1]}}, "dielectric_response": {"method": "Perturbation theory in r²SCAN+rVV10 by our DFT code, on a shifted 2×2×2 mesh, with the ions' part from the harmonic modes at Γ. One soft mode can dominate that part in a cell, so these are medians over every cell.", "known_error": "These weren't themselves checked against measurements. In 356 oxide cells both constants were a median 2% above those of a method in VASP, whose static constant erred by about 25% against measured oxides. That one was 1.6 to 1.8 times too high for five of nine films with much La or Zr, and only 0.4 to 0.6 of the four highest measured constants, those of Nb₂O₅, SrTa₂O₆, LaLuO₃ and a bismuth borate.", "electronic_dielectric_constant": 4.35, "static_dielectric_constant": 16.9, "mean_born_charges_e": {"In": 3.38, "O": -2.08, "Sn": 4.08, "Zn": 2.22}}, "notes_on_the_results": {"remarks": ["1 of the 6 melts showed Bragg peaks at first, and ended amorphous only when cooled again, faster."]}, "run_times": ["r²SCAN+rVV10 relaxation, perturbation theory with a field and Allen–Feldman sums in our DFT code, 6 runs (98 to 103 atoms): 510 to 700 s each on 16 vCPUs (AMD EPYC)."]}